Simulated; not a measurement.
{"formula": "LaZnSbO", "space_group": "P4/nmm", "property": "electronic permittivity and Born charges", "method": {"name": "HSE06 perturbation theory, with the ions held, on the structure from r²SCAN", "program": "dft", "known_error": "In our tests of HSE06 on 19 crystals without moments, the electronic permittivity was typically 2% from the measured one, and at worst 35% too low."}, "notes": ["The indices and the reflectance, at normal incidence, hold well below the gap and above the vibrations, and the polarisability is by Clausius and Mossotti's relation. A single permittivity is a mean over directions, and the single index and the reflectance follow from the mean electronic permittivity. The principal indices are listed lowest first, and the birefringence is their spread.", "Tensors have x along a and y in the plane of a and b, and a Born tensor is that of the atom at its site's listed position, with a row for each direction of the field.", "The structure's stability wasn't tested in HSE06.", "The remaining notes are on the crystal's structure and ground state.", "With spin–orbit coupling a gap in r²SCAN is usually too narrow, so it needn't be nearer the real one than the gap without."], "caution": "Some of these results are doubtful; see the notes after them.", "structure": {"origin_choice": 2, "cell": {"a": 4.227, "c": 9.605}, "sites": [["La", "2c", 0.25, 0.25, 0.3797], ["Zn", "2a", 0.75, 0.25, 0], ["Sb", "2c", 0.25, 0.25, 0.8226], ["O", "2b", 0.75, 0.25, 0.5]], "relaxed_in": "r²SCAN", "starting_structure": "a calculated one from the Materials Project"}, "values": {"electronic_permittivity": 9.65, "refractive_index": 3.11, "principal_refractive_indices": [2.78, 3.256, 3.256], "birefringence": 0.476, "reflectance_below_the_gap": 0.263, "electronic_polarisability_Å3_per_formula_unit": 15.2, "electronic_permittivity_tensor": [[10.6, 0, 0], [0, 10.6, 0], [0, 0, 7.73]], "born_charges_e": [{"site": "La", "mean": 4.97, "tensor": [[4.68, 0, 0], [0, 4.68, 0], [0, 0, 5.55]]}, {"site": "Zn", "mean": 1.68, "tensor": [[2.08, 0, 0], [0, 2.08, 0], [0, 0, 0.88]]}, {"site": "Sb", "mean": -2.98, "tensor": [[-3.43, 0, 0], [0, -3.43, 0], [0, 0, -2.1]]}, {"site": "O", "mean": -3.67, "tensor": [[-3.33, 0, 0], [0, -3.33, 0], [0, 0, -4.34]]}]}, "ground_state": {"method": "r²SCAN", "program": "dft", "energy_above_hull_meV_per_atom": 0, "magnetic_order": "none"}, "notes_on_the_results": {"notes": ["Where the gap without exact exchange is narrow or closed, as it is here, HSE06's electronic permittivity can be far off.", "Spin–orbit coupling closes the gap in r²SCAN, so these values, which leave it out, may be far off.", "The remaining notes are on the crystal's structure and ground state.", "In r²SCAN, a gap as narrow as this crystal's is often half the real one, or less."]}, "run_times": {"this_property": ["HSE06 single point (8 atoms, 75 k-points): 55 s on 16 vCPUs (AMD EPYC).", "HSE06 DFPT permittivity and Born charges with their ground state (8 atoms, 75 k-points, 1,176-point k-mesh for the field's response in a reduced basis, 18-point k-mesh for the exact exchange in that response): 10 min on 32 vCPUs (AMD EPYC).", "Together these used 5.6 vCPU-hours."]}}